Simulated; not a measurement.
{"formula": "Sr2NiV11O22", "space_group": "Pm", "property": "refractive index and optical absorption", "method": {"name": "r²SCAN+U by independent particles, moved to HSE06's gap, without excitons, local fields, phonons or spin–orbit coupling", "program": "dft", "known_error": "We have no test on magnets, and in our tests on 54 other crystals with direct gaps over 1.2 eV, it missed the refractive index measured below the gap by 3% on average."}, "notes": ["HSE06 can hold up moments and open a false gap in a compound that is really a metal, as many with one d electron or a mixed valence are.", "The onsets share the error of HSE06's gap. In our tests on 44 magnetic insulators of 3d metals, HSE06 missed the measured gap, mostly an edge of absorption, by 0.7 eV on average, and was usually too wide.", "Coordinates of k are in the reciprocal axes of the conventional cell.", "The remaining notes are on the crystal's structure and ground state.", "In our tests on oxides, the gap in r²SCAN with a U missed measured ones by 0.5 eV on average, and was about as often too wide as too narrow.", "r²SCAN+U can choose the wrong magnetic order, or give one to a crystal that really has none.", "With a U, an order of the d orbitals can distort a crystal far more than it really does."], "caution": "Some of these results are doubtful; see the notes after them.", "structure": {"cell": {"a": 5.72, "b": 13.089, "c": 5.831, "beta": 119.18}, "sites": [["Sr", "1a", 0, 0, 0], ["Sr", "1b", 0.3117, 0.5, 0.6492], ["Ni", "1a", 0.3214, 0, 0.6603], ["V", "1b", 0.9793, 0.5, 0.9794], ["V", "2c", 0.148, 0.2513, 0.3162], ["V", "2c", 0.1509, 0.2494, 0.8178], ["V", "2c", 0.6458, 0.2514, 0.8145], ["V", "2c", 0.6492, 0.3946, 0.3217], ["V", "2c", 0.6554, 0.1002, 0.3152], ["O", "1a", 0.4943, 0, 0.4439], ["O", "1a", 0.5053, 0, 0.0309], ["O", "1a", 0.9401, 0, 0.4491], ["O", "1b", 0.3485, 0.5, 0.1705], ["O", "1b", 0.8058, 0.5, 0.1704], ["O", "1b", 0.8106, 0.5, 0.6359], ["O", "2c", 0.3045, 0.1705, 0.1429], ["O", "2c", 0.3075, 0.1658, 0.6562], ["O", "2c", 0.4639, 0.3328, 0.9627], ["O", "2c", 0.4722, 0.3337, 0.493], ["O", "2c", 0.8054, 0.1696, 0.1433], ["O", "2c", 0.822, 0.1671, 0.6652], ["O", "2c", 0.9841, 0.3417, 0.9777], ["O", "2c", 0.9935, 0.3315, 0.4941]], "relaxed_in": "r²SCAN+U (U = 2.4 eV on Ni and 1 eV on V)", "starting_structure": "a calculated one from the Materials Project"}, "values": {"refractive_index_at_long_wavelengths": 2.7, "electronic_permittivity": 7.3, "refractive_index_at_589_nm": 2.83, "refractive_index_at_589_nm_by_polarisation": {"at 7° from a": 2.52, "along b": 2.69, "nearly perpendicular to the ab plane": 3.25}, "birefringence_at_long_wavelengths": 0.244, "birefringence_at_589_nm": 0.725, "abbe_number": null, "onset_of_direct_absorption_at_1_per_μm_eV": 1.49, "onset_above_band_gap_eV": 0.06, "onset_of_direct_absorption_at_10_per_μm_eV": 1.72, "direct_absorption_at_589_nm_per_μm": 16, "efficiency_of_an_ideal_solar_cell_0.5_μm_thick_by_direct_absorption_percent": 30.2}, "ground_state": {"method": "r²SCAN+U", "program": "dft", "energy_above_hull_meV_per_atom": 29, "magnetic_order": "ferrimagnetic"}, "notes_on_the_results": {"notes": ["Every transition is moved up by 1.12 eV, which makes the least direct gap 1.49 eV, as in HSE06. The band gap in HSE06 is 1.43 eV, and without phonons nothing is absorbed between the two.", "The transition across r²SCAN+U's least direct gap, at the zone-boundary point k = (0.5, 0, 0), is forbidden or nearly so: its Kane energy 2|p|²/m is under 0.01 eV. No transition at that point up to 3.0 eV higher has a mean Kane energy of 1 eV.", "The polarisations' onsets lie close together: their spread, from where one reaches 1 per μm to where all do, is 0.07 eV.", "Up to 8 eV, the mean ε₂, smoothed by 0.1 eV, has peaks of 5.3 at 1.9 eV, 5.5 at 2.5 eV and 4.9 at 5.6 eV.", "Light of 589 nm lies above the direct gap, so the index there is the real part of a complex one, which we haven't tested and which can change fast with the wavelength. The mean index doesn't rise from 656 nm to 486, where it is 3.09 and 2.52, so it has no Abbe number.", "Sunlight (AM1.5G) offers 31.6 mA/cm² above the band gap of 1.43 eV, of which a film 500 nm thick on a mirror, with no reflection at its front, absorbs 29.0 by direct transitions. With only the radiative loss of a perfect absorber with that gap, a film's efficiency would be 30.2%. That is as uncertain as the absorption near the edge.", "The shift exceeds the gap that it corrects, so the strength of the absorption near the edge is uncertain. Where that absorption is strong, the index is uncertain too, even at long wavelengths. In a magnet one shift for all transitions is crude, and those within an ion's own shell, which colour many such crystals, are missing.", "The remaining notes are on the crystal's structure and ground state.", "The crystal's relaxation began in space group Amm2 with 36 atoms in the primitive cell, and didn't keep that symmetry.", "The lowest calculated mixture of competing phases rests on the fitted energy of Ni, with which that metal's compounds are usually off by 0.1 eV for each of its atoms, and seldom by over 0.3. Alloys and other metal-rich compounds of Ni are left out in r²SCAN+U, and one of them might lower the mixture."]}, "run_times": {"this_property": ["HSE06 single point with band energies (36 atoms, 24 k-points, bands at 5 k-points, spin-polarised): 6.3 min on 16 vCPUs (AMD EPYC).", "r²SCAN+U single point with independent-particle optics (36 atoms, 160 k-points, 321 bands, k·p interpolation between the k-points, spin-polarised): 11 min on 16 vCPUs (Intel Xeon).", "r²SCAN+U single point with independent-particle optics (36 atoms, 160 k-points, 1 k-point for the optics, 111 empty bands, spin-polarised): 15 min on 16 vCPUs (AMD EPYC).", "Together these used 8.7 vCPU-hours."]}}